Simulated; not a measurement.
{"formula": "Ca2Cu4GaGe3", "space_group": "P-4m2", "property": "Bader charges", "method": {"name": "r²SCAN, with Bader's analysis of the density", "program": "our DFT code", "known_error": "In our tests on over 100 crystals, our DFT code's and VASP's mean charges of an element differed by 0.01 e in the median, and by about 0.3 e at most, in perchlorates, where our DFT code's match a calculation with all the electrons."}, "notes": ["Sites are numbered by element in the order of the structure's list, and are given only where an element's atoms differ by 0.05 e or more.", "A Bader charge is not an oxidation state: in a salt it's usually smaller, and in an alloy it also counts how the atoms share the space.", "Our own script averages the atoms' charges, and gives any maximum of the density on a bond between two like atoms of a non-metal or metalloid to those atoms.", "Electrons between the atoms, as in an electride, count as an atom's unless the density has a maximum there."], "structure": {"cell": {"a": 4.09, "c": 10.249}, "sites": [["Ca", "2g", 0, 0.5, 0.2439], ["Cu", "1a", 0, 0, 0], ["Cu", "1b", 0.5, 0.5, 0], ["Cu", "2g", 0, 0.5, 0.6355], ["Ga", "1c", 0.5, 0.5, 0.5], ["Ge", "1d", 0, 0, 0.5], ["Ge", "2g", 0, 0.5, 0.8694]], "relaxed_in": "r²SCAN", "starting_structure": "a calculated one from the Alexandria database"}, "values": {"mean_charges_e": {"Ca": 1.4, "Cu": -0.32, "Ga": 0.02, "Ge": -0.52}, "charges_of_unlike_sites_e": {"Cu1": -0.17, "Cu2": -0.17, "Cu3": -0.46, "Ge1": -0.38, "Ge2": -0.59}, "mean_basin_volumes_Å3": {"Ca": 13.5, "Cu": 16.0, "Ga": 17.5, "Ge": 21.0}}, "ground_state": {"method": "r²SCAN", "program": "our DFT code", "energy_above_hull_meV_per_atom": 18, "magnetic_order": "none"}, "run_times": {"this_property": ["Our DFT code, r²SCAN single point with Bader charges (10 atoms, 576 k-points): 67 s on 4 vCPUs (AMD EPYC)."]}}